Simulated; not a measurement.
{"formula": "Rb3MgCl5", "space_group": "I4/mcm", "property": "Bader charges", "method": {"name": "r²SCAN+rVV10, with Bader's analysis of the density", "program": "our DFT code", "known_error": "In our tests on over 100 crystals, our DFT code's and VASP's mean charges of an element differed by 0.01 e in the median, and by about 0.3 e at most, in perchlorates, where our DFT code's match a calculation with all the electrons."}, "notes": ["A Bader charge is not an oxidation state: in a salt it's usually smaller, and in an alloy it also counts how the atoms share the space.", "Our own script averages the atoms' charges, and gives any maximum of the density on a bond between two like atoms of a non-metal or metalloid to those atoms.", "The remaining notes are on the crystal's structure and ground state.", "The gap of a halide in r²SCAN+rVV10 is typically 25 to 35% too narrow, by our tests."], "values": {"mean_charges_e": {"Rb": 0.87, "Mg": 1.71, "Cl": -0.86}, "mean_basin_volumes_Å3": {"Rb": 27.5, "Mg": 5.8, "Cl": 36.1}}, "structure": {"cell": {"a": 8.63, "c": 14.451}, "sites": [["Rb", "4a", 0, 0, 0.25], ["Rb", "8h", 0.1586, 0.6586, 0], ["Mg", "4b", 0, 0.5, 0.25], ["Cl", "4c", 0, 0, 0], ["Cl", "16l", 0.1498, 0.6498, 0.3482]], "relaxed_in": "r²SCAN+rVV10", "starting_structure": "a calculated one from the Alexandria database"}, "ground_state": {"method": "r²SCAN+rVV10", "program": "our DFT code", "energy_above_hull_meV_per_atom": 21, "magnetic_order": "none"}, "run_times": {"this_property": ["Our DFT code, r²SCAN+rVV10 single point with Bader charges (18 atoms, 75 k-points): 41 s on 4 vCPUs (Intel Xeon)."]}}